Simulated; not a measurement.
{"formula": "GaTaO4", "space_group": "Pnc2", "property": "lattice thermal conductivity", "of": {"temperature_K": 300}, "method": {"name": "the phonons' Boltzmann equation with three-phonon, four-phonon and isotope scattering, and wave-like tunnelling between branches, on forces from r²SCAN", "program": "The DFT code, phono3py 4.13 and FourPhonon 1.3, with our own scripts for the force constants", "known_error": "In our test of r²SCAN near 300 K on 44 crystals that are bonded in three dimensions, it lay typically 13% above single crystals' measured values and 50% above polycrystals', and one in ten was off by a factor of 2."}, "notes": ["The crystal is taken as perfectly ordered, and any mixing of its elements on one kind of site, as in a solid solution, would usually lower the conductivity, and greatly if their masses differ widely.", "The conductivity is a mean over directions, for the perfect lattice as it is at 0 K, whether or not that survives to this temperature.", "The force constants were fitted to the forces in 118 randomly displaced supercells, with Born charges found by perturbation theory with r²SCAN.", "The strongest bonds set the cubic forces' share, which says little of a loosely held atom.", "The carriers' medians are weighted by the heat that each mode carries, and that of the free path needn't be the product of the other two. These medians follow whichever modes still carry the heat, so more scattering can raise them.", "Branches are counted from the lowest at each wavevector.", "The phonons' mesh has 729 wavevectors, and a listed mode's share of the heat is that of all its equivalent wavevectors together. The modes nearest Γ also stand for the longer waves that the mesh misses, so their shares, and those of the lowest frequencies, depend on the mesh.", "Tunnelling between branches is in the conductivity, and is left out of the shares of the heat and of the medians.", "Wavevectors q are in the reciprocal axes of the conventional cell.", "The values leave out spin–orbit coupling.", "The remaining notes are on the crystal's structure and ground state.", "In a wide-gap oxide of Ti, V, Nb, Ta, Mo or W, the gap in r²SCAN is typically 0 to 15% below the measured edge of absorption, by our tests."], "caution": "The crystal's structure or ground state is in some doubt; see the notes after the results.", "structure": {"cell": {"a": 4.935, "b": 4.637, "c": 5.575}, "sites": [["Ga", "2a", 0, 0, 0], ["Ta", "2b", 0.5, 0, 0.3548], ["O", "4c", 0.1776, 0.2294, 0.2796], ["O", "4c", 0.3289, 0.7246, 0.5561]], "relaxed_in": "r²SCAN", "starting_structure": "a calculated one from the Materials Project"}, "values": {"conductivity_W_per_m_K": 6.7, "conductivity_by_axis_W_per_m_K": {"a": 7.5, "b": 7.6, "c": 5.0}, "isotopically_pure_conductivity_W_per_m_K": 6.7, "conductivity_in_100_nm_grains_W_per_m_K": 4.4, "conductivity_by_axis_within_one_100_nm_grain_W_per_m_K": {"a": 5.1, "b": 4.8, "c": 3.4}, "frequency_below_which_heat_is_carried_in_100_nm_grains_cm-1": {"50%": 91, "90%": 327}, "percent_of_heat_by_the_lowest_three_branches_in_100_nm_grains": 61, "lattice_thermal_diffusivity_mm2_per_s": 2.3, "isochoric_heat_capacity_MJ_per_m3_K": 2.89, "heat_carriers": {"median_free_path_nm": 41, "median_speed_km_per_s": 3.0, "median_lifetime_ps": 10, "percent_of_heat_capacity_that_carries_half_the_heat": 0.6}, "frequency_below_which_heat_is_carried_cm-1": {"50%": 65, "90%": 267}, "percent_of_heat_by_frequency_cm-1": {"0 to 50": 32, "50 to 100": 37, "100 to 150": 12, "150 to 200": 6, "200 to 250": 2, "250 to 300": 2, "300 to 350": 3, "350 to 400": 1, "over 400": 4}, "percent_of_heat_by_branch": {"1": 17, "2": 27, "3": 31, "4": 3, "5": 4, "6": 2, "7 to 36": 17}, "modes_that_carry_the_most_heat": [{"branch": 3, "at": "q = (0, 1/9, 0)", "equivalent_wavevectors": 2, "frequency_cm-1": 52, "speed_km_per_s": 6.4, "lifetime_ps": 60, "percent_of_heat": 7.2}, {"branch": 3, "at": "q = (1/9, 0, 0)", "equivalent_wavevectors": 2, "frequency_cm-1": 49, "speed_km_per_s": 6.2, "lifetime_ps": 40, "percent_of_heat": 4.2}, {"branch": 3, "at": "q = (0, 0, 1/9)", "equivalent_wavevectors": 2, "frequency_cm-1": 41, "speed_km_per_s": 6.0, "lifetime_ps": 43, "percent_of_heat": 3.5}, {"branch": 3, "at": "q = (1/9, 1/9, 0)", "equivalent_wavevectors": 4, "frequency_cm-1": 72, "speed_km_per_s": 6.1, "lifetime_ps": 16, "percent_of_heat": 2.9}, {"branch": 2, "at": "q = (1/9, 0, 1/9)", "equivalent_wavevectors": 4, "frequency_cm-1": 35, "speed_km_per_s": 3.4, "lifetime_ps": 56, "percent_of_heat": 2.8}, {"branch": 2, "at": "q = (1/9, 0, 0)", "equivalent_wavevectors": 2, "frequency_cm-1": 27, "speed_km_per_s": 3.5, "lifetime_ps": 78, "percent_of_heat": 2.6}, {"branch": 1, "at": "q = (0, 1/9, 1/9)", "equivalent_wavevectors": 4, "frequency_cm-1": 31, "speed_km_per_s": 2.8, "lifetime_ps": 61, "percent_of_heat": 2.3}, {"branch": 2, "at": "q = (0, 1/9, 0)", "equivalent_wavevectors": 2, "frequency_cm-1": 29, "speed_km_per_s": 3.5, "lifetime_ps": 61, "percent_of_heat": 2.2}], "heat_capacity_weighted_anharmonic_linewidth_percent_of_frequency": 2.5, "cubic_forces_at_classical_thermal_displacements_percent_of_harmonic": 13, "four_phonon_percent_of_heat_carrying_phonons_scattering": 5, "tunnelling_percent_of_conductivity": 7}, "ground_state": {"method": "r²SCAN", "program": "dft", "energy_above_hull_meV_per_atom": 27, "magnetic_order": "none"}, "notes_on_the_results": {"notes": ["The conductivity would be 5% higher without four-phonon scattering, and unchanged in the relaxation-time approximation.", "Our own correction for the longest sound waves, which phono3py's mesh samples poorly, gives 16% of the conductivity.", "The grains' walls are taken to scatter every phonon. The conductivity in grains includes 0.50 W/(m K) of tunnelling, which was calculated again with the walls' scattering added to the modes' widths. The values by axis within one grain include tunnelling.", "Tunnelling isn't calculated again for the mean values without four-phonon scattering and with one isotope of each element, but is held at 0.49 W/(m K).", "By the fitted force constants, the lowest optical mode at Γ is 117 cm⁻¹, moving the atoms mostly along b, with 51% of its kinetic energy on Ta and 41% on Ga; and the lowest mode of the waves that double the cell, at q = (0, 0, 1/2), is 68 cm⁻¹, with 62% of its kinetic energy on Ta, 26% on Ga and 13% on O. A mode can be low because its atoms are heavy, so these shares needn't show which atom is held most loosely.", "A separate calculation of its harmonic spectrum, by frozen waves, found no imaginary mode at its own wavevectors.", "The remaining notes are on the crystal's structure and ground state.", "The crystal lies 27 meV per atom above another structure of this formula, one built by analogy with a form of InTaO₄, in space group P2/c."]}, "run_times": {"this_property": ["Drawing of randomly displaced supercells: 2 s on 4 vCPUs (Intel Xeon).", "r²SCAN single point, 86 runs: from 6 s (36 atoms, 2×2×2 k-mesh) to 54 s (36 atoms, 12 k-points) on 4 vCPUs, summing to 22 min.", "r²SCAN single point, 36 runs: from 6 s (48 atoms, 12 k-points) to 29 s (60 atoms, 9 k-points) on 16 vCPUs, summing to 5.9 min.", "r²SCAN DFPT permittivity and Born charges with their ground state (12 atoms, 72 k-points, further k-points of its own for the field's response): 13 s on 4 vCPUs (Intel Xeon 6975P-C).", "phono3py and FourPhonon, phonon Boltzmann transport with three-phonon scattering and randomly sampled four-phonon processes, after a fit of force constants to given forces (12 atoms, 729 three-phonon q-points): 4.1 min on 16 vCPUs (AMD EPYC).", "Together these used 4.1 vCPU-hours."]}}